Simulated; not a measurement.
{"defect": "a vacancy of O", "passivant": "2 F", "place": "6.4 Å into the amorphous InGaZnO₄ from interface 1, amorphous InGaZnO₄ under amorphous SiO₂", "stack": "amorphous SiO₂ on amorphous InGaZnO₄", "series": ["the passivants of one O vacancy (at O231, a vacancy of O) in a stack of amorphous SiO₂ on amorphous InGaZnO₄, by the passivant", "2 F at the O vacancy of amorphous InGaZnO₄ in a stack of amorphous SiO₂ on amorphous InGaZnO₄, by its depth at interface 1, amorphous InGaZnO₄ under amorphous SiO₂"], "model": "The clean cell has 245 atoms and is 11.0 × 11.0 Å in the plane. It repeats 14 Å of amorphous InGaZnO₄ and 12 Å of amorphous SiO₂, with no vacuum. The periodic stack has 14 Å of amorphous InGaZnO₄ and 12 Å of amorphous SiO₂, with two abrupt interfaces and no hydrogen. Both glasses were melted and quenched together, with walls to keep their cations from mixing, on the learned potential NEP89, and then annealed on the learned potential PET-MAD, while a restraint kept the layers from polarising along the normal. This one was chosen from 8 that r²SCAN relaxed, by their energies, gaps, built-in fields and odd coordinations. r²SCAN aged it by keeping whichever of 644 local disturbances lowered it, and relaxed its atoms and its period at a fixed area. The disorder of so small a cell leaves a built-in field of about 0.6 V/nm in the amorphous SiO₂, in r²SCAN. It is one model of many possible local structures.", "method": "Plane-wave PAW DFT in our DFT code, with waves that fade out about a cutoff of 510 eV and end at 561, the one k-point (¼, ¼, ¼) and 0.01 eV of Gaussian smearing. The meta-GGA r²SCAN and the screened hybrid HSE06 each relaxed all the atoms, at a fixed lattice. The learned potential PET-MAD, which knows no charge, relaxed 50 starts of the bare defect and 58 with the passivant, and proposed their forms. Rough neutral single points, and then the relaxed states' orbitals, suggested which charges could be stable with the Fermi level between about -0.3 and 2.9 eV on HSE06's scale below. No charge past ±4 was tried, nor past ±2 in a cell that differs from the clean one only by an O atom or an added H. r²SCAN relaxed the likeliest forms, and any that were built by rule, with the charge +2, +1 or 0 when bare and +2, +1 or 0 with the passivant. In each charge that the bare defect or the passivated one held, it also relaxed any new form among the lowest two that another learned potential found from those forms and 32 or more distortions. For the bare and the passivated defect that search had two rounds, whose starts and forms are counted together, repeats included. The second had more and other distortions, and handed up to twice as many forms to r²SCAN. In the end, in the model of the images, one Gaussian and its dipole were replaced, unless that gave a lower energy, by three Gaussian charges of either sign, at the defect's centre and 4 Å above and below it, which add up to its own and are fitted to the far atoms' potential. The forms were then ranked again. HSE06 relaxed the lowest of them, and further starts. Each charge's lowest state was then solved again with a free spin and a search for lower electronic states. A charge counts only if it stays at the defect, and its periodic images are removed by this study's own solution of Komsa and Pasquarello's model for layered dielectrics. The single points are only of the charges that HSE06 holds. So small a cell can't show a shallow level. A layer's band edges are calculated apart, in the same functional on a k-mesh, and lined up by the potential at its inner atoms. They are the bulk material's, and lack a thin layer's confinement, though a monolayer's are those of the lone sheet. A crystal's have r²SCAN's shift from spin–orbit coupling, which nothing else has, and a glass's lie in the tails of its bands. No energy has vibrations or temperature.", "known_errors": "Against 10 measured activation energies of H₂'s reaction with dangling bonds and of the H's loss, with zero-point terms, HSE06 was 0.35 eV off on average (16% of their size). That missed our marks, but beat predicting no change between like cases. The others' mean misses were: HISS 0.36 eV (17%), r²SCAN 0.39 eV (18%). At the Si and Ge of a channel, its barriers counted from H₂ in the gas were on average 0.33 eV too low (21%), and its energies to free an H atom 0.48 eV too high (18%). Some of the measured barriers count from H₂ dissolved in the oxide, which could move that first error by 0.1 eV (6%) either way. Those are all in Si, SiGe, SiC or SiO₂, and no other material's, passivant's or step's energy was checked. r²SCAN's anharmonic X–H stretches were on average 2.6% from 12 measured ones, some of them on free surfaces. That failed our check, as it did no better between like cases than predicting no change. Against 10 measured levels of dangling bonds at Si and SiC under SiO₂, HSE06 was 0.58 eV off on average (28% of the gap). That failed our check, as it did no better between like cases than predicting no change. On Si its +1/0 levels were on average 0.31 eV too low (28%), and its 0/−1 levels 0.13 eV too high (12%). On SiC those of a C adatom over a second-layer C, which may not be the measured centre, were 2.01 eV too high (62%). Against 46 measured levels of main-group defects in bulk crystals, placed in the middle of such stacks' channels, HSE06 gave a value for 43, and was 0.13 eV off on average (7% of the gap). That missed our marks, but beat predicting no change between like cases. Against 24 measured levels of transition metals placed likewise, HSE06 was 0.18 eV off on average (13% of the gap). That passed our check. Against 9 measured levels in insulators, which are less surely assigned, HSE06 gave a value for 7, and was 0.54 eV off on average (8% of the insulator's calculated gap), mostly too low. That missed our marks, but beat predicting no change between like cases. Against 36 measured valence offsets at insulators, HSE06 was 0.73 eV off on average (36% of their size), mostly too low. That missed our marks, but beat predicting no change between like cases. HSE06's isotropic hyperfine couplings were a median of 22% from 9 measured ones. That missed our marks, but beat predicting no change between like cases. This stack's HSE06 barrier for holes from amorphous InGaZnO₄ into amorphous SiO₂, as a mean over its interfaces, is 0.81 eV (51%) under one laboratory's measurement. A 4×4 k-mesh moved r²SCAN's formation energies of seven defects by up to 0.03 eV (about 1%) in a stack on Si that is 12 Å wide, and a Si vacancy's by 0.18 eV (about 5%) in one of 11 Å. The search for forms had one round unless the method says two, and it can miss a lower one, above all in a glass. After one round, a harder search put some charge over 0.1 eV lower in r²SCAN in 18 of 70 random defects, by 0.55 eV on average (19% of those formation energies) and up to 1.3. After two, a third round did so in 8 of 50 others, by 0.47 eV on average (23% of those formation energies) and up to 1.0. A state with fewer than two unpaired electrons had our DFT code's light search for lower electronic states, and its standard one lowered none of 180 such states. In 139 defects, VASP's r²SCAN levels on the same structures differed by 0.02 eV on average (0.8% of the first layer's HSE06 gap). In 73 cases drawn at random, a wider search from another seed found a passivated form over 0.1 eV lower in r²SCAN for 21, by up to 3.44 eV (74% of its binding energy). In 69 cases, VASP's r²SCAN binding energy on the same structures differed by 0.03 eV on average (0.5%).", "notes": ["The lone interstitial: In HSE06's charge −1 it brings the new bonds Ga4–O225, In37–F246, Zn45–O140, Zn47–O231, Zn48–O114 and Zn48–F246. Charge +1 is lower in part of the gap, with holes in a new bond between two of the stack's anions beside the F. At the valence edge only the ion is used, since such a glass can trap holes in that way by itself.", "Bare: In r²SCAN charge +2 lies 0.51 eV lower, by its relaxation alone, once the defect has moved to a site nearby, which isn't counted here.", "Bare: No vacancy was annealed. An ionic glass can close up around an ionised one, so charge +2 may reach lower forms, which would raise its levels. In two bulk cells of amorphous IGZO, anneals gained 0.5 to 0.9 eV, though much of that may have been the glass's own ageing.", "Bare: A level within about 1 eV of an edge of amorphous InGaZnO₄ may be that of a carrier which the glass traps by itself, beside the defect.", "Bare: At a level outside the gap of amorphous InGaZnO₄, one of the two charges would in time give its carrier to those bands. It stays at the defect here, since this thin cell's gap is wider or its own atoms hold it.", "With the passivant: Other charges were tried only in r²SCAN, which gave none that HSE06 took up. This cell can't show a shallow level."], "conventions": "Edges, levels and orbitals count from each functional's own valence edge of amorphous InGaZnO₄, where that layer comes nearest to the bare defect, though a lone interstitial inside that layer counts from the edge at its own place. A built-in field makes that edge vary with depth, which moves any energy that changes the charge. A binding energy is what it takes to remove the passivant, and a reaction energy is negative where passivation gives energy off. An energy at an edge or at mid-gap has the Fermi level there in amorphous InGaZnO₄, and each defect in its lowest held charge. Atoms keep their numbers in the clean stack, added ones follow those, and z runs across the layers. Each near atom is at its periodic image nearest the defect, so a bond may cross the cell's edge. An IAO charge is an atom's charge in our DFT code's intrinsic atomic orbitals.", "band_edges_eV": {"HSE06": {"amorphous InGaZnO₄": {"valence": 0.0, "conduction": 2.62}, "amorphous SiO₂": {"valence": -0.36, "conduction": 7.12}}, "HISS": {"amorphous InGaZnO₄": {"valence": 0.0, "conduction": 3.55}, "amorphous SiO₂": {"valence": -0.48, "conduction": 8.07}}, "TASK": {"amorphous InGaZnO₄": {"valence": 0.0, "conduction": 2.47}, "amorphous SiO₂": {"valence": -0.55, "conduction": 7.95}}, "r²SCAN": {"amorphous InGaZnO₄": {"valence": 0.0, "conduction": 1.51}, "amorphous SiO₂": {"valence": -0.35, "conduction": 6.01}}}, "binding_energy_eV": {"against 2 free F atoms": {"with both in charge 0": {"HSE06": 9.28, "HISS": 9.82, "r²SCAN": 9.88}, "at the valence edge": {"HSE06": 4.11, "HISS": 3.5, "r²SCAN": 6.59}, "at mid-gap": {"HSE06": 6.73, "HISS": 7.05, "r²SCAN": 8.1}, "at the conduction edge": {"HSE06": 9.28, "HISS": 9.82, "r²SCAN": 9.61}}, "against 2 separate atoms of interstitial F, as found at one place 5.1 Å into the amorphous InGaZnO₄": {"at the valence edge, with that as the fluoride ion": {"HSE06": 2.85, "r²SCAN": 2.71}, "at mid-gap, with that as the fluoride ion": {"HSE06": 2.85, "r²SCAN": 2.71}, "at the conduction edge, with that as the fluoride ion": {"HSE06": 2.77, "r²SCAN": 2.71}, "at mid-gap, with that in its lowest charge, which in HSE06 is +1": {"HSE06": 2.04, "r²SCAN": 2.71}}}, "reaction_energy_at_mid-gap_eV": {"exchanging atoms with F₂ molecules": {"HSE06": -5.18, "HISS": -5.75, "r²SCAN": -6.39}}, "effect on the gap of amorphous InGaZnO₄": {"bare, it has a deep level in the gap; with the passivant, it is neutral across the gap": ["HSE06", "HISS"], "bare, it has the charge +2 across the gap, as a fixed charge or an ionised donor; with the passivant, it is neutral across the gap": ["r²SCAN"]}, "lowest_held_charges_as_the_Fermi_level_rises_through_that_gap": {"bare": {"HSE06": ["+2", "0"], "HISS": ["+2", "0"], "TASK": ["+2", "0"], "r²SCAN": ["+2"]}, "passivated": {"HSE06": ["0"], "HISS": ["0"], "r²SCAN": ["0"]}}, "charge_transition_levels_eV": {"bare": {"+2/+1, which are never the lowest together in HSE06": {"HSE06": 3.01, "HISS": 3.62, "TASK": 2.22, "r²SCAN": 2.0}, "+2/0": {"HSE06": 2.58, "HISS": 3.16, "TASK": 1.79, "r²SCAN": 1.65}, "+1/0, which are never the lowest together in HSE06": {"HSE06": 2.15, "HISS": 2.7, "TASK": 1.35, "r²SCAN": 1.29}}, "passivated": "No deep level was found."}, "agreement_of_the_functionals": {"spread_of_the_binding_energy_at_mid-gap": "1.37 eV, or 20% of HSE06's binding energy", "all_give_the_reaction_with_the_elements_one_sign": true, "all_give_one_effect_on_the_gap": false}, "bare_at_mid-gap_in_HSE06": [{"charge": "+2", "net_spin_moment_mu_B": 0, "atoms": [{"atom": "Ga16", "bonds_angstrom": {"O62": 1.822, "O128": 1.83, "O214": 1.863, "O61": 2.016}, "bond_angles_degrees": [97.2, 106.0, 108.0, 112.5, 115.4, 115.5], "iao_charge": 1.07, "iao_charge_in_the_clean_stack": 0.98}, {"atom": "Zn48", "bonds_angstrom": {"O78": 1.929, "O125": 1.96, "O214": 1.978}, "bond_angles_degrees": [101.2, 118.9, 135.0], "iao_charge": 1.51, "iao_charge_in_the_clean_stack": 1.51}, {"atom": "In27", "bonds_angstrom": {"O89": 2.081, "O192": 2.163, "O225": 2.227, "O232": 2.271, "O221": 2.309, "O121": 2.345}, "iao_charge": 1.19, "iao_charge_in_the_clean_stack": 1.17}, {"atom": "Ga7", "bonds_angstrom": {"O189": 1.862, "O208": 1.866, "O214": 1.866, "O69": 1.884}, "bond_angles_degrees": [99.7, 102.9, 104.8, 108.6, 112.5, 125.5], "iao_charge": 1.07, "iao_charge_in_the_clean_stack": 1.09}, {"atom": "O68", "bonds_angstrom": {"Zn60": 1.964, "In40": 2.019, "In38": 2.067}, "bond_angles_degrees": [95.5, 101.2, 117.7], "iao_charge": -0.97, "iao_charge_in_the_clean_stack": -0.93}, {"atom": "Zn54", "bonds_angstrom": {"O62": 1.901, "O108": 2.0, "O205": 2.114, "O224": 2.127}, "bond_angles_degrees": [85.2, 93.7, 97.6, 120.1, 127.3, 134.3], "iao_charge": 1.52, "iao_charge_in_the_clean_stack": 1.52}, {"atom": "O61", "bonds_angstrom": {"Ga14": 1.872, "Ga11": 1.964, "Ga16": 2.016}, "bond_angles_degrees": [110.3, 118.8, 125.8], "iao_charge": -0.79, "iao_charge_in_the_clean_stack": -0.92}, {"atom": "Zn60", "bonds_angstrom": {"O106": 1.914, "O68": 1.964, "O88": 2.002, "O98": 2.061}, "bond_angles_degrees": [84.3, 88.9, 106.6, 109.5, 118.8, 142.7], "iao_charge": 1.49, "iao_charge_in_the_clean_stack": 1.5}], "distances_across_the_defect_angstrom": {"Ga16–Zn48": 3.42, "Zn48–In27": 4.22, "Ga16–In27": 5.2}, "new_bonds_angstrom": {"Ga16–O61": 2.02, "Zn54–O108": 2.0}, "broken_bonds_angstrom": {"Ga7–O68": 2.78, "Zn54–O61": 2.86, "Zn60–O62": 2.99}, "largest_move_of_a_host_atom_angstrom": {"within 5 Å": 1.34, "beyond": 0.89}, "included_correction_for_periodic_images_eV": 0.23}], "passivated_in_HSE06": [{"charge": "0", "net_spin_moment_mu_B": 0, "atoms": [{"atom": "F246", "bonds_angstrom": {"Zn48": 2.056, "In27": 2.224}, "bond_angles_degrees": [122.3], "iao_charge": -0.63}, {"atom": "F247", "bonds_angstrom": {"Ga16": 1.859, "Zn47": 2.173}, "bond_angles_degrees": [150.5], "iao_charge": -0.58}, {"atom": "Ga16", "bonds_angstrom": {"O62": 1.845, "O214": 1.858, "F247": 1.859, "O128": 1.861}, "bond_angles_degrees": [92.9, 98.3, 104.1, 106.1, 121.9, 136.6], "iao_charge": 1.07, "iao_charge_in_the_clean_stack": 0.98}, {"atom": "Zn48", "bonds_angstrom": {"O125": 1.953, "O214": 1.975, "O78": 1.977, "F246": 2.056}, "bond_angles_degrees": [87.8, 88.9, 100.2, 105.1, 112.6, 142.2], "iao_charge": 1.52, "iao_charge_in_the_clean_stack": 1.51}, {"atom": "In27", "bonds_angstrom": {"O221": 2.116, "O192": 2.16, "O232": 2.174, "O89": 2.18, "O121": 2.215, "F246": 2.224}, "iao_charge": 1.22, "iao_charge_in_the_clean_stack": 1.17}, {"atom": "Ga4", "bonds_angstrom": {"O121": 1.857, "O237": 1.878, "O74": 1.924, "O225": 1.974, "O234": 1.988}, "iao_charge": 1.05, "iao_charge_in_the_clean_stack": 1.07}, {"atom": "O79", "bonds_angstrom": {"Ga9": 1.836, "In32": 2.043, "In26": 2.12}, "bond_angles_degrees": [103.0, 119.2, 137.7], "iao_charge": -0.81, "iao_charge_in_the_clean_stack": -0.79}, {"atom": "Ga9", "bonds_angstrom": {"O188": 1.827, "O79": 1.836, "O203": 1.88, "O121": 1.905}, "bond_angles_degrees": [97.4, 99.5, 100.3, 102.8, 114.6, 142.4], "iao_charge": 1.1, "iao_charge_in_the_clean_stack": 1.08}], "distances_across_the_defect_angstrom": {"Ga16–Zn48": 3.06, "Zn48–In27": 3.75, "Ga16–In27": 4.06}, "new_bonds_angstrom": {"Ga4–O225": 1.97, "Ga16–F247": 1.86, "In27–F246": 2.22, "Zn45–O140": 2.14, "Zn47–F247": 2.17, "Zn48–F246": 2.06}, "broken_bonds_angstrom": {"Ga4–O79": 3.19, "Ga9–O221": 2.59, "In27–O225": 3.4}, "largest_move_of_a_host_atom_angstrom": {"within 5 Å": 0.83, "beyond": 0.53}, "included_correction_for_periodic_images_eV": 0.0, "near_atoms_angstrom": {"F246": [0.55, 0.53, 0.82], "F247": [-0.48, -0.65, -1.05], "Ga16": [-0.7, -1.76, 0.42], "In27": [-0.04, 2.1, -0.63], "Zn48": [2.17, -0.7, 0.52], "O214": [1.01, -2.23, 0.98], "O128": [-1.35, -1.11, 2.05], "O125": [2.4, -0.5, -1.41], "O121": [-2.0, 2.24, 0.39], "O232": [0.2, 1.47, -2.7], "Zn47": [-1.03, -0.04, -3.06], "O221": [0.44, 3.04, 1.2], "O192": [2.06, 2.52, -0.89], "O225": [-2.73, 0.49, -1.95], "O62": [-2.15, -2.62, -0.32], "Zn58": [2.25, 2.29, 1.21], "In37": [0.1, -0.55, 3.41], "Ga9": [-1.72, 2.09, 2.27], "In38": [1.61, -2.08, -2.41], "O68": [0.27, -3.34, -1.38], "O78": [3.32, 0.69, 1.32], "Ga4": [-3.46, 1.37, -0.34], "O188": [-0.53, 1.45, 3.51], "O237": [-3.95, -0.3, 0.37], "O98": [-0.14, -1.73, -3.58], "Zn60": [-1.44, -2.98, -2.47], "O89": [-0.92, 3.85, -1.59], "In32": [-3.48, -0.76, 2.44], "O79": [-3.24, 1.23, 2.84], "O74": [-3.8, 2.84, -1.53], "O203": [-1.66, 3.92, 2.66], "O234": [-5.15, 1.95, 0.54], "In26": [-5.0, 1.71, 3.92]}}], "higher_forms_with_the_passivant": {"charge 0": {"HSE06": [{"eV_higher": 0.23, "net_spin_moment_mu_B": 0, "new_bonds_angstrom": {"Ga16–F246": 2.03, "Ga16–F247": 1.93, "In27–F246": 2.22, "Zn48–O114": 2.15}}], "r²SCAN": [{"eV_higher": 0.15, "net_spin_moment_mu_B": 0, "new_bonds_angstrom": {"Ga9–F246": 2.2, "Ga16–F246": 2.05, "Ga16–F247": 1.94, "In27–F246": 2.24, "Zn48–O114": 2.15}}, {"eV_higher": 0.24, "net_spin_moment_mu_B": 0, "new_bonds_angstrom": {"Ga16–F246": 1.88, "In27–F247": 2.21, "Zn48–F247": 2.08, "Zn54–O108": 2.21}, "broken_bonds_angstrom": {"In27–O225": 2.94, "Zn54–O61": 2.67}}]}}, "charges_tried_and_not_held_with_the_passivant": {"r²SCAN": {"+2": "a hole lay in the stack's own filled states, wholly or in part", "+1": "the charge or a change of bonds went elsewhere in the stack"}}, "run_times": ["r²SCAN relaxation in our DFT code, 51 runs (244 to 246 atoms): 90 to 851 s each on 16 vCPUs (AMD EPYC, Intel Xeon).", "search of the defect's forms with the learned potential PET-MAD, 6 runs (244 to 246 atoms): 244 to 525 s each on 16 vCPUs (AMD EPYC, Intel Xeon).", "r²SCAN single point with a search for lower states in our DFT code, 10 runs (244 to 246 atoms): 118 to 448 s each on 16 vCPUs (AMD EPYC).", "r²SCAN rough single points on the proposed forms in our DFT code, 16 runs (244 to 246 atoms): 40 to 223 s each on 16 vCPUs (AMD EPYC, Intel Xeon).", "relaxations with a learned potential, and not DFT, 14 runs (244 to 246 atoms): 5 to 21 s each on one shared H100.", "HSE06 relaxation in our DFT code, 9 runs (244 to 246 atoms): 16 to 41 s each on one H200.", "HSE06 single point with a search for lower states in our DFT code, 7 runs (244 to 246 atoms): 33 to 58 s each on one H200.", "HSE06 single point with a search for lower states in our DFT code, 2 runs (244 atoms): 35 to 36 s each on one H100.", "HISS single point with a search for lower states in our DFT code (244 atoms): 50 s on one H100.", "HISS single point with a search for lower states in our DFT code, 4 runs (244 to 246 atoms): 48 to 73 s each on one H200.", "TASK single point with a search for lower states in our DFT code (244 atoms): 13 s on one H100.", "TASK single point with a search for lower states in our DFT code, 3 runs (244 to 245 atoms): 119 to 275 s each on 16 vCPUs (AMD EPYC, Intel Xeon).", "HSE06 relaxation in our DFT code, 2 runs (246 atoms): 17 to 43 s each on one H100."]}